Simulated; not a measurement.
{"formula": "K2HAsO4·6H2O", "space_group": "Cc", "property": "a calculation that gave no result", "of": {"calculation": "Bader's analysis"}, "method": {"name": "Bader's analysis, for the crystal as relaxed in r²SCAN", "program": "dft"}, "notes": ["The remaining notes are on the crystal's structure and ground state.", "The gap in r²SCAN is typically 20 to 30% too narrow, by our tests."], "structure": {"cell": {"a": 9.191, "b": 9.359, "c": 12.602, "beta": 94.16}, "sites": [["K", "4a", 0, 0.1312, 0], ["K", "4a", 0.1235, 0.2521, 0.7133], ["H", "4a", 0.0234, 0.0426, 0.2749], ["H", "4a", 0.0865, 0.2119, 0.4627], ["H", "4a", 0.158, 0.4565, 0.4626], ["H", "4a", 0.2085, 0.4835, 0.0776], ["H", "4a", 0.2255, 0.1249, 0.4848], ["H", "4a", 0.2642, 0.3293, 0.9481], ["H", "4a", 0.2855, 0.1393, 0.1616], ["H", "4a", 0.3038, 0.1367, 0.3339], ["H", "4a", 0.3362, 0.143, 0.0469], ["H", "4a", 0.3594, 0.2079, 0.8979], ["H", "4a", 0.3678, 0.4692, 0.2637], ["H", "4a", 0.3983, 0.0633, 0.64], ["H", "4a", 0.4267, 0.0346, 0.3831], ["As", "4a", 0.0802, 0.339, 0.2497], ["O", "4a", 0.026, 0.3651, 0.3735], ["O", "4a", 0.1303, 0.141, 0.5121], ["O", "4a", 0.1486, 0.1741, 0.237], ["O", "4a", 0.1866, 0.4701, 0.2107], ["O", "4a", 0.2373, 0.4944, 0.004], ["O", "4a", 0.2632, 0.2288, 0.9241], ["O", "4a", 0.3665, 0.1093, 0.1187], ["O", "4a", 0.3804, 0.1277, 0.3917], ["O", "4a", 0.4214, 0.1637, 0.6629], ["O", "4a", 0.4681, 0.4586, 0.295]], "relaxed_in": "r²SCAN", "starting_structure": "a calculated one from the Materials Project"}, "ground_state": {"method": "r²SCAN", "program": "dft", "energy_above_hull_meV_per_atom": 0, "magnetic_order": "none"}, "notes_on_the_results": {"notes": ["The DFT code has no result, since this run didn't finish."]}, "run_times": {"this_calculation": ["r²SCAN single point with Bader charges, stopped by an error, 3 runs (52 atoms, 72 k-points): 6.1 to 8.3 min each on 16 vCPUs (AMD EPYC), summing to 23 min."]}}